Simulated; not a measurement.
{"formula": "Sr2Al6O11", "space_group": "Pnnm", "property": "point defect", "of": {"defect": "La on Sr's site", "site": ["Sr", "4g", 0.3818, 0.6386, 0]}, "method": {"name": "HSE06 supercell at one k-point, with the atoms relaxed from where r²SCAN left them after a search in PBEsol, and corrected for its size, with r²SCAN's changes of energy in a larger supercell of 304 atoms", "program": "VASP 6.6.1, with our DFT code for the band gap and the permittivities, and pydefect 0.10.1 for the correction", "known_error": "Twenty donors' levels were 0.13 eV from measured ones on average, but the eight deeper than 0.1 eV were 0.3 off and the worst 1.2; those tests had no larger supercell and no relaxation in the hybrid."}, "notes": ["The remaining notes are on the crystal's structure and ground state.", "The gap in r²SCAN is typically 20 to 30% too narrow, by our tests."], "caution": "Some of these results are doubtful; see the notes after them.", "structure": {"cell": {"a": 4.883, "b": 21.936, "c": 8.404}, "sites": [["Sr", "4g", 0.0392, 0.1545, 0], ["Sr", "4g", 0.3818, 0.6386, 0], ["Al", "2a", 0, 0, 0], ["Al", "2c", 0, 0.5, 0], ["Al", "4e", 0, 0, 0.3331], ["Al", "8h", 0.0085, 0.4256, 0.321], ["Al", "8h", 0.1191, 0.286, 0.2054], ["O", "4g", 0.062, 0.2966, 0], ["O", "4g", 0.3294, 0.4551, 0], ["O", "4g", 0.3267, 0.0558, 0], ["O", "8h", 0.0033, 0.6537, 0.3187], ["O", "8h", 0.0246, 0.7843, 0.2629], ["O", "8h", 0.1504, 0.9513, 0.163], ["O", "8h", 0.1773, 0.5482, 0.1583]], "relaxed_in": "r²SCAN", "starting_structure": "a measured one from the Crystallography Open Database"}, "values": {"host_band_gap_eV": 5.94, "stable_charges": null, "transition_levels": [{"charges": "+1/-1", "above_valence_band_eV": null, "below_conduction_band_eV": null}]}, "ground_state": {"method": "r²SCAN", "program": "our DFT code", "energy_above_hull_meV_per_atom": 0, "magnetic_order": "none"}, "notes_on_the_results": {"notes": ["Charges from +1 to −1 were calculated, in a supercell of 152 atoms whose images lie 9.7 Å apart. There, at one mean-value k-point, away from Γ, VASP relaxed 33 defect structures with PBEsol, and then, with r²SCAN, the best at each charge that the defect held. A relaxation stops, often at its first step in the second functional, once it is predicted to gain under 4 meV more in the first or 8 meV in the second, and that gain is counted. One that runs out of steps may have up to 50 meV left. The size correction (after Kumagai and Oba) uses a static permittivity of 9.9 to 11.2 by axis. Each of two sites of Sr had its own search through the charges. The numbers here are for the site Sr2, on which the defect costs least in r²SCAN, to within 0.05 eV, at a charge of 0.", "VASP then relaxed the perfect cell and four of the defect's structures in HSE06, on the same lattice. The perfect cell's atoms moved by up to 0.01 Å, which gained 0.02 eV, and the defect's structures were given the same moves beforehand. The valence-band top is the perfect cell's highest level, moved by r²SCAN's step from its k-point to the true top. The gap of 5.94 eV is HSE06's by our DFT code on r²SCAN's structure, plus the 0.01 eV by which relaxing widened it at the cell's k-point.", "The study in r²SCAN has these doubts. At a charge of 0 the electron settles on La, whose empty 4f levels r²SCAN puts too low, so that charge's energy and levels aren't settled. The hybrid started only from its structures, so a level beside a charge of 0 isn't settled here either.", "With r²SCAN, VASP also relaxed the states that are stable or nearly so in a larger supercell, of 304 atoms whose images lie 12.9 Å apart, and corrected them likewise. That changed their energies by +0.01 eV at +1 and −0.03 eV at 0. HSE06 wasn't run in that cell, and its energies at those charges are given the same changes.", "As the Fermi level rises through the gap, the defect's charge seems to go from +1 to −1. (+1/−1) isn't settled: at a charge of 0, the study in r²SCAN, with self-interaction taken out, traps its electron, and the hybrid binds it less than that study does, and by under 0.6 eV if at all, starting from a structure from that study. Whatever that state's energy, the charges +1 and −1 cross 5.78 eV above the valence-band top and 0.16 eV below the conduction-band bottom, so the donor level is at least that deep. The charge of −1 may not be stable at all, since the state at a charge of 0 may lie lower.", "Counting from the valence-band top, the study from r²SCAN's energies, in HSE06's gap of 5.93 eV on r²SCAN's structure, has (+1/0) at 4.17 eV. That study's energy at a charge of 0 isn't plain r²SCAN's, whose self-interaction tends to spread a carrier. The trapped electron's energy is taken from its orbital, as calculated in the same structure without that carrier. Not all of that study's levels are settled.", "At a charge of +1, it has 6 O at 2.38 to 2.64 Å, where Sr had 6 O at 2.49 to 2.72 Å. At a charge of −1, it has 7 O at 2.48 to 2.87 Å, where Sr had 6 O at 2.49 to 2.72 Å, and lies 0.3 Å off the site, and one O atom has moved 0.8 Å away from the defect's site.", "The defect's own relaxation in HSE06 gained 0.02 eV at +1 and 0.02 eV at −1. With self-interaction taken out, the study in r²SCAN traps an electron 1.76 eV from the conduction-band bottom, at a charge of 0. Methods can differ by half an eV or more on such a carrier, even on one structure.", "Where La has a partly filled d or f shell, its levels are less sure, since its starting structures and spins come from semilocal functionals, and a hybrid too can misplace such a shell. At a charge of −1 the extra electrons spread widely from each of the search's usual starting structures that settled in PBEsol, whose conduction band lies too low. So four distorted starting structures were relaxed again at a k-point where that band lies 0.76 eV higher. The lowest structure that kept those electrons localised was relaxed in r²SCAN at the usual k-point, and kept them there too.", "The levels on the other site are only for information, and are from r²SCAN's energies in the first supercell, counted from HSE06's valence-band top. On Sr1 it costs 0.14 eV more in mid-gap, and has (+1/0) at 4.08 eV.", "These further numbers aren't settled. A state at a charge of 0 isn't counted, since a carrier is bound less than in r²SCAN with its self-interaction taken out. If it is counted, then by HSE06's own states, at +1, 0 and −1, the metastable (+1/0) lies 0.13 eV below the conduction-band bottom.", "This La has its usual valence at a charge of +1, so at −1 the last electrons may be trapped on the host's atoms beside it. Only the nearest neighbours are listed, so longer bonds may be left out. An element's sites are numbered in the order in which the structure lists them.", "No starting structure put a second electron into the first one's distortion, so a state with two may lie lower than any here, which would deepen its level or add one.", "HSE06 often makes so wide a gap too narrow, by a few tenths of an eV or, in the widest, by over 2 eV, so levels may lie further from one edge or both than is given, and one just inside the true gap may be missed."]}, "run_times": {"this_property": ["Our DFT code, r²SCAN single point (76 atoms, 12 k-points): 35 s on 4 vCPUs (Intel Xeon 6975P-C).", "Our DFT code, HSE06 single point with band energies (76 atoms, 8 k-points, bands at 4 k-points): 5.3 min on 32 vCPUs (AMD EPYC).", "Our DFT code, r²SCAN single point with band energies (76 atoms, 24 k-points, bands at 4 k-points): 20 s on 16 vCPUs (AMD EPYC).", "Our DFT code, r²SCAN DFPT Γ-point phonons, permittivity and Born charges with their ground state (76 atoms, 12 k-points, further k-points of its own for the field's response): 8.7 min on 16 vCPUs (AMD EPYC).", "pydefect, finite-size charge corrections, 53 runs: 2 to 9 s each on 4 vCPUs, summing to 2.6 min.", "Its runs, timed or not, include those on the perfect crystal, and the semilocal search for the defect's structures."]}}